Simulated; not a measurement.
{"formula": "Li4Ca2MgSi2N6", "space_group": "C2/m", "property": "Seebeck coefficient against doping and temperature", "of": {"carriers": "holes"}, "method": {"name": "Boltzmann equation at a constant relaxation time, on HSE06's bands with spin–orbit coupling, as our own script fitted them to its levels and r²SCAN's", "program": "The DFT code and BoltzTraP2 26.3.1", "known_error": "In our only tests with gaps over 1 eV in r²SCAN, on three oxides and TiCoSb, whose gaps reach 2.2 eV, it fell short of all 14 measured coefficients, typically by a third."}, "notes": ["BoltzTraP2 interpolated the bands from 401 k-points that symmetry leaves distinct, and misses further points near the edges by about 1 meV.", "Each mass is that of one parabolic band with as many holes and the same conductivity or Seebeck coefficient.", "The values without an axis are for grains of all orientations side by side. In so low a symmetry the axes are the conductivity's principal ones, which are found anew at each doping and temperature.", "While one sign of carrier conducts, the coefficient depends on how the relaxation time changes with energy, and not on its length. The second set of values has scattering in proportion to the density of states, which in doped crystals missed measurements by more, nearly always falling short, and sometimes had the wrong sign.", "Doping only moves the Fermi level in the static crystal's bands, which is crude at 10²¹ per cm³. Phonon drag and polarons are left out, and whether the crystal can be so doped or so heated isn't calculated.", "The remaining notes are on the crystal's structure and ground state.", "The gap in r²SCAN is typically 20 to 30% too narrow, by our tests."], "caution": "Some of these results are doubtful; see the notes after them.", "structure": {"cell": {"a": 5.876, "b": 9.774, "c": 5.597, "beta": 94.88}, "sites": [["Li", "8j", 0.1611, 0.1711, 0.6244], ["Ca", "4g", 0, 0.3221, 0], ["Mg", "2a", 0, 0, 0], ["Si", "4i", 0.3213, 0, 0.3674], ["N", "4i", 0.378, 0, 0.6873], ["N", "8j", 0.1776, 0.1442, 0.2521]], "relaxed_in": "r²SCAN", "starting_structure": "a calculated one from the Materials Project"}, "values": {"net_doping_per_cm3": [1e+18, 1e+19, 1e+20, 1e+21], "seebeck_coefficient_microvolt_per_K": {"300 K": [682, 484, 292, 126], "600 K": [772, 574, 377, 186], "900 K": [810, 612, 414, 217]}, "seebeck_coefficient_with_scattering_by_density_of_states_microvolt_per_K": {"300 K": [592, 395, 206, 75], "600 K": [712, 514, 319, 145], "900 K": [769, 571, 374, 185]}, "seebeck_coefficient_by_axis_microvolt_per_K": {"best conducting": {"300 K": [663, 466, 276, 157], "600 K": [803, 605, 407, 211], "900 K": [830, 632, 433, 233]}, "second": {"300 K": [668, 470, 276, 103], "600 K": [748, 550, 352, 161], "900 K": [790, 591, 393, 198]}, "third": {"300 K": [727, 529, 333, 109], "600 K": [754, 556, 358, 167], "900 K": [796, 598, 400, 206]}}, "conductivity_over_relaxation_time_1e18_per_ohm_m_s": {"300 K": [0.014, 0.14, 1.3, 12], "600 K": [0.011, 0.11, 1.1, 10], "900 K": [0.0091, 0.091, 0.9, 8.5]}, "conductivity_over_relaxation_time_by_axis_1e18_per_ohm_m_s": {"best conducting": {"300 K": [0.016, 0.16, 1.5, 14], "600 K": [0.013, 0.13, 1.3, 14], "900 K": [0.013, 0.13, 1.3, 12]}, "second": {"300 K": [0.015, 0.15, 1.4, 11], "600 K": [0.0098, 0.098, 0.97, 8.3], "900 K": [0.0074, 0.074, 0.73, 6.5]}, "third": {"300 K": [0.011, 0.11, 1.1, 10], "600 K": [0.0094, 0.094, 0.92, 7.9], "900 K": [0.0072, 0.072, 0.71, 6.5]}}, "fermi_level_below_the_valence_band_top_eV": {"300 K": [-0.13, -0.08, -0.01, 0.07], "600 K": [-0.34, -0.22, -0.1, 0.04], "900 K": [-0.56, -0.38, -0.2, -0.01]}, "conductivity_mass_in_electron_masses": {"300 K": [2.1, 2.1, 2.1, 2.4], "600 K": [2.6, 2.6, 2.6, 2.8], "900 K": [3.1, 3.1, 3.1, 3.3]}, "seebeck_mass_in_electron_masses": {"300 K": [4.3, 4.3, 4.4, 4.8], "600 K": [4.3, 4.3, 4.3, 4.2], "900 K": [3.9, 3.9, 3.9, 3.7]}, "highest_power_factor_over_relaxation_time_1e10_W_per_m_K2_s": {"300 K": 19, "600 K": 34, "900 K": 40}, "doping_at_that_power_factor_per_cm3": {"300 K": 7e+20, "600 K": 1e+21, "900 K": 1e+21}, "seebeck_coefficient_at_that_power_factor_microvolt_per_K": {"300 K": 146, "600 K": 186, "900 K": 217}, "gap_of_these_bands_eV": 4.59}, "ground_state": {"method": "r²SCAN", "program": "dft", "energy_above_hull_meV_per_atom": 0, "magnetic_order": "none"}, "notes_on_the_results": {"notes": ["The bands are r²SCAN's, corrected by a fit to HSE06's own levels at 66 k-points. Near the edges the fit misses a point that is left out of it by about 5 meV, on average.", "The bands have a gap of 4.59 eV, against a gap of 3.80 eV in r²SCAN with spin–orbit coupling.", "Within 0.3 eV of their top, the valence bands have maxima at a point near k = (0.25, 1, 0.19) (2 valleys), at a point near k = (0.43, 0.01, 0.22) (2 valleys, 0.04 eV lower), at a point near k = (0.29, 0.99, 0.19) (2 valleys, 0.24 eV lower) and at the zone-boundary point k = (0, 0, 0.5) (one valley, 0.29 eV lower). Here k is in the reciprocal axes of the conventional cell. Valleys with a barrier of under 15 meV between them count as one.", "The highest power factor is sought among the dopings of 10¹⁷ to 10²¹ per cm³ that give the coefficient the carriers' own sign, and leave the Fermi level within 0.5 eV of the gap. At 600 and 900 K it is still rising at one of those limits."]}, "run_times": {"this_property": ["r²SCAN+SOC single point with band energies, 7 runs (15 atoms, 60 k-points): from 10 s (bands at 14 k-points) to 29 s (bands at 128 k-points) on 16 vCPUs (AMD EPYC), summing to 2.4 min.", "Gaussian-process model of a hybrid's correction to the bands, 4 runs: 2 s each on 4 vCPUs (AMD EPYC), summing to 8 s.", "HSE06+SOC single point with band energies, 3 runs (15 atoms, 36 k-points, light settings): from 57 s (bands at 16 k-points) to 66 s (bands at 20 k-points) on 16 vCPUs (AMD EPYC), summing to 3.1 min.", "BoltzTraP2, band interpolation and Boltzmann transport (15 atoms, 11 bands, 401 irreducible k-points): 7 s on 4 vCPUs (Intel Xeon).", "BoltzTraP2, band interpolation and search for valleys (15 atoms, 11 bands, 401 irreducible k-points): 4 s on 4 vCPUs (AMD EPYC).", "Together these used 88 vCPU-minutes."]}}